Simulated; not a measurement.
{"material": "LaSn₃ on ZnO(0001)", "family": "contacts to zinc oxide and gallium oxide", "design": {"semiconductor": "ZnO", "face": "(0001)", "contact": "LaSn3"}, "name": "LaSn₃ on ZnO(0001)", "semiconductor": "ZnO", "semiconductor_face": "(0001)", "contact": "LaSn3", "contact_structure": "relaxed from COD 5910073", "contact_space_group": "Pm-3m", "spin": "none, so any magnetic order is left out", "terminating_element": null, "segregated_element": null, "method": "Periodic cells of alternating semiconductor and contact, each with two interfaces and its own orientation of the contact, which takes the strain. The learned potential PET-MAD chose each cell's endings and arrangement. Our DFT code then relaxed all but the semiconductor's middle in r²SCAN (PAW, 480 eV). A barrier joins r²SCAN's Fermi level to the bulk's HSE06 band edges through the electrostatic potential in that middle, with spin–orbit coupling in the valence edge. It is the named face's, and the interface energy is the mean of that face's and the opposite one's. The interface energy is against the bulk semiconductor and the strained contact, whose strain energy is the learned potential's, at the chemical potentials given, which are in the middle of any range that is left free, and against the pure element for any added atoms. That with no reservoir has each cell at the potentials that favour it least, of those that the two crystals allow. A relaxation has settled once its forces are under 0.12 eV/Å and the next step promises under 0.03 eV, or once they are under 0.35 eV/Å and two steps have gained under 0.03 eV.", "check_against_measurements": {"summary": "This method failed its comparison with measurements on such contacts. Against published electron barriers of 28 contacts on ZnO and β-Ga₂O₃, it was 0.57 eV off (root mean square), and 0.28 eV too low on average. The difference between two contacts was 0.75 eV off, which is worse than the 0.25 eV of predicting none, as it makes barriers vary with the metal far more than measured ones do. Compounds and interface energies are unchecked. That comparison came before the search was made to favour stoichiometric faces, and a rerun of most of its cases was still worse than predicting none. The calculated gaps of ZnO and β-Ga₂O₃ are only 2.50 and 4.19 eV, against a measured 3.35 (as quoted in Allen's thesis, University of Canterbury, 2008) and 4.88 (as quoted by Mock et al., Physical Review B 96, 245205, 2017), so hole barriers are probably too low. So these values are this method's, and aren't known to be a real contact's.", "properties": {}}, "notes": ["on this polar face the barrier is rough, as the potential's slope in the semiconductor's middle is followed in a straight line to the face", "every interface is clean and at 0 K; the search lets the outer 3 to 4 Å of each crystal mix, which for a reactive metal can take up most or all of the contact, as that may be only 11 Å thick", "the search is short and can miss the lowest arrangement, and the barriers have no image lowering or band bending", "the k-mesh is shifted to leave out the zone's centre, so states at a band's very edge aren't sampled; a negative barrier means that the Fermi level lies in the band, and its size is rough", "VASP supplied the band edges' small steps from the k-mesh to the true extrema, and the spin–orbit shift", "in choosing the cells, any more or less O than a stoichiometric face has was priced at whichever end of the semiconductor's range of chemical potentials favours it least", "the search could add or remove outer atoms, so the element that meets the contact needn't be the one that usually ends this face"], "caution": "Some of these results are doubtful; see the notes after them.", "electron_barrier_eV": -0.94, "hole_barrier_eV": 3.43, "hse06_band_gap_eV": 2.5, "interface_energy_J_per_m2": -1.11, "interface_energy_with_no_reservoir_J_per_m2": 0.6, "values_are": "means over the cells", "cells_without_a_result": 0, "barrier_standard_error_eV": 0.27, "barrier_standard_error_is": "from the 0.27 eV by which such a contact's cells usually scatter", "chemical_potentials_against_the_elements_eV": {"Zn": -1.64, "O": -1.64, "La": -1.31, "Sn": -0.44}, "cells": [{"contact_face": "(111)", "contact_strains_percent": [-4.5, -4.5], "area_angstrom2": 36.3, "formula": "La9O36Sn13Zn35", "electron_barrier_eV": -0.94, "hole_barrier_eV": 3.43, "interface_energy_J_per_m2": -1.11, "rough_electron_barrier_at_the_opposite_face_eV": 0.43, "depth_of_the_deepest_atom_whose_bonding_differs_from_the_bulks_angstrom": 5.1, "k_mesh": [6, 6, 1], "largest_force_eV_per_angstrom": 0.097, "relaxation_settled": true, "thickest_mixed_layer_angstrom": 1.9, "contact_atoms": 22, "contact_atoms_over_3.6_angstrom_from_the_semiconductors": 13, "structure_from_the_learned_potential": {"lattice_angstrom": [[6.478, 0.0, 0.0], [-3.239, 5.61, 0.0], [2.318, -1.309, 41.196]], "species": ["Sn", "Sn", "Sn", "La", "Sn", "La", "Sn", "Sn", "Zn", "La", "La", "O", "O", "O", "O", "Zn", "Zn", "Zn", "O", "O", "O", "O", "Zn", "Zn", "Zn", "Zn", "O", "O", "O", "O", "Zn", "Zn", "Zn", "Zn", "O", "O", "O", "O", "Zn", "Zn", "Zn", "Zn", "O", "O", "O", "O", "Zn", "Zn", "Zn", "Zn", "O", "O", "O", "O", "Zn", "Zn", "Zn", "Zn", "O", "O", "O", "O", "Zn", "Zn", "Zn", "Zn", "Zn", "Zn", "Zn", "Zn", "O", "O", "O", "Zn", "O", "La", "O", "Zn", "Zn", "O", "O", "O", "La", "La", "Sn", "Sn", "Sn", "La", "Sn", "Sn", "La", "Sn", "Sn"], "cartesian_positions_angstrom": [[3.236, 1.981, -18.444], [-0.06, 2.008, -18.4], [-1.61, 4.727, -18.36], [1.629, 4.743, -17.67], [4.87, 1.876, -15.808], [1.633, 1.127, -15.596], [3.248, 3.987, -14.495], [-0.002, 3.982, -14.471], [1.63, 2.428, -12.772], [4.863, 0.944, -12.651], [-1.616, 4.698, -11.393], [4.861, 2.529, -10.92], [6.22, 0.136, -10.884], [3.501, 0.138, -10.884], [1.624, 2.789, -10.776], [3.218, 1.89, -9.993], [0.029, 1.889, -9.996], [1.621, 4.612, -9.995], [-1.618, 4.677, -8.348], [3.238, 1.875, -8.092], [0.005, 1.875, -8.094], [1.621, 4.665, -8.093], [-3.166, 5.567, -7.532], [-0.07, 5.567, -7.531], [-1.618, 2.893, -7.527], [1.62, 2.801, -7.425], [0.007, -0.003, -5.562], [4.858, 2.817, -5.559], [-0.007, 5.607, -5.561], [1.619, 2.805, -5.488], [1.619, 4.692, -4.902], [3.254, 1.861, -4.901], [-1.62, 4.677, -4.89], [-0.016, 1.861, -4.901], [1.619, 4.675, -2.929], [3.239, 1.87, -2.929], [-1.619, 4.675, -2.929], [0.0, 1.87, -2.929], [0.0, 0.0, -2.296], [4.858, 2.805, -2.296], [0.0, 5.61, -2.296], [1.619, 2.805, -2.296], [0.0, 0.0, -0.316], [4.858, 2.805, -0.316], [0.0, 5.61, -0.316], [1.619, 2.805, -0.316], [1.619, 4.675, 0.316], [3.239, 1.87, 0.316], [-1.619, 4.675, 0.316], [0.0, 1.87, 0.316], [1.619, 4.675, 2.296], [3.239, 1.87, 2.296], [-1.619, 4.675, 2.296], [0.0, 1.87, 2.296], [0.0, 0.0, 2.929], [4.858, 2.805, 2.929], [0.0, 5.61, 2.929], [1.619, 2.805, 2.929], [-0.003, 0.009, 4.956], [4.886, 2.808, 4.909], [-0.007, 5.606, 4.914], [1.582, 2.804, 4.969], [1.598, 4.697, 5.526], [3.26, 1.868, 5.441], [-1.606, 4.666, 5.534], [-0.043, 1.863, 5.65], [1.464, 2.679, 7.622], [3.19, 0.05, 8.24], [0.033, 0.186, 7.791], [-1.39, 2.669, 7.989], [3.278, 1.946, 7.43], [-1.616, 4.638, 7.55], [1.618, 4.676, 7.608], [3.229, 1.513, 10.097], [-1.378, 2.397, 9.962], [0.191, 3.798, 10.88], [2.263, 2.782, 11.111], [5.384, 0.937, 11.486], [3.164, 4.419, 11.676], [-1.465, 4.538, 12.411], [0.052, 2.251, 12.602], [4.034, 1.443, 12.879], [1.903, 1.134, 13.183], [-1.434, 2.957, 14.17], [1.84, 4.583, 14.59], [0.466, -0.089, 16.64], [2.06, 2.516, 16.662], [3.687, -0.243, 17.554], [-1.357, 2.671, 17.481], [3.862, 1.722, 20.223], [0.634, 1.548, 19.843], [-1.072, 4.329, 20.324], [2.264, 4.349, 20.242]]}, "structure_relaxed_in_r2scan": {"lattice_angstrom": [[6.478, 0.0, 0.0], [-3.239, 5.61, 0.0], [2.279, -1.259, 41.396]], "species": ["Sn", "Sn", "Sn", "La", "Sn", "La", "Sn", "Sn", "Zn", "La", "La", "O", "O", "O", "O", "Zn", "Zn", "Zn", "O", "O", "O", "O", "Zn", "Zn", "Zn", "Zn", "O", "O", "O", "O", "Zn", "Zn", "Zn", "Zn", "O", "O", "O", "O", "Zn", "Zn", "Zn", "Zn", "O", "O", "O", "O", "Zn", "Zn", "Zn", "Zn", "O", "O", "O", "O", "Zn", "Zn", "Zn", "Zn", "O", "O", "O", "O", "Zn", "Zn", "Zn", "Zn", "Zn", "Zn", "Zn", "Zn", "O", "O", "O", "Zn", "O", "La", "O", "Zn", "Zn", "O", "O", "O", "La", "La", "Sn", "Sn", "Sn", "La", "Sn", "Sn", "La", "Sn", "Sn"], "cartesian_positions_angstrom": [[3.242, 2.022, -18.512], [0.014, 1.952, -18.528], [-1.643, 4.671, -18.403], [1.57, 4.782, -17.672], [4.888, 2.058, -15.915], [1.662, 1.032, -15.628], [3.194, 3.979, -14.468], [0.042, 3.963, -14.365], [1.624, 2.329, -12.747], [4.848, 1.011, -12.692], [-1.623, 4.732, -11.413], [4.843, 2.556, -10.882], [6.201, 0.154, -10.883], [3.498, 0.154, -10.864], [1.612, 2.789, -10.72], [3.212, 1.897, -9.994], [0.005, 1.899, -10.006], [1.613, 4.626, -10.016], [-1.622, 4.684, -8.288], [3.236, 1.877, -8.074], [-0.006, 1.877, -8.085], [1.616, 4.671, -8.086], [-3.181, 5.576, -7.535], [-0.062, 5.575, -7.534], [-1.622, 2.891, -7.528], [1.614, 2.806, -7.445], [0.003, -0.0, -5.546], [4.855, 2.817, -5.541], [-0.009, 5.609, -5.544], [1.615, 2.807, -5.489], [1.616, 4.691, -4.912], [3.248, 1.866, -4.912], [-1.623, 4.681, -4.902], [-0.016, 1.865, -4.911], [1.619, 4.675, -2.929], [3.239, 1.87, -2.929], [-1.619, 4.675, -2.929], [0.0, 1.87, -2.929], [0.0, 0.0, -2.296], [4.858, 2.805, -2.296], [0.0, 5.61, -2.296], [1.619, 2.805, -2.296], [0.0, 0.0, -0.316], [4.858, 2.805, -0.316], [0.0, 5.61, -0.316], [1.619, 2.805, -0.316], [1.619, 4.675, 0.316], [3.239, 1.87, 0.316], [-1.619, 4.675, 0.316], [0.0, 1.87, 0.316], [1.619, 4.675, 2.296], [3.239, 1.87, 2.296], [-1.619, 4.675, 2.296], [0.0, 1.87, 2.296], [0.0, 0.0, 2.929], [4.858, 2.805, 2.929], [0.0, 5.61, 2.929], [1.619, 2.805, 2.929], [0.008, -0.006, 4.924], [4.915, 2.788, 4.899], [-0.0, 5.607, 4.89], [1.585, 2.798, 4.931], [1.6, 4.69, 5.541], [3.264, 1.875, 5.451], [-1.595, 4.654, 5.53], [-0.014, 1.843, 5.663], [1.487, 2.709, 7.716], [3.187, 0.082, 8.244], [0.017, 0.149, 7.788], [-1.407, 2.689, 8.037], [3.287, 1.972, 7.401], [-1.605, 4.643, 7.512], [1.607, 4.686, 7.566], [3.248, 1.545, 10.107], [-1.384, 2.442, 9.972], [0.203, 3.815, 10.933], [2.27, 2.832, 11.065], [5.418, 0.945, 11.504], [3.161, 4.411, 11.774], [-1.463, 4.527, 12.463], [0.075, 2.231, 12.631], [4.008, 1.492, 12.827], [1.902, 1.115, 13.249], [-1.426, 2.928, 14.2], [1.885, 4.525, 14.586], [0.434, 0.032, 16.672], [1.913, 2.497, 16.717], [3.779, -0.27, 17.646], [-1.419, 2.733, 17.493], [3.861, 1.757, 20.245], [0.665, 1.536, 19.927], [-1.124, 4.297, 20.334], [2.191, 4.391, 20.467]]}}], "notes_on_the_results": {"notes": ["in cell 1 one or more of the contact's atoms have at least four O neighbours, as in their oxide, which the mixed layer's thickness can miss; the barrier is that of this reacted interface", "at electron barriers under 0.37 eV the Fermi level is inside r²SCAN's own conduction band, whose electrons may hold the barrier up", "in its cell the two crystals have mixed, so the interface isn't abrupt: the barrier there is that of the mixed layer found, and not of the contact's own crystal and face, and the interface energy includes the heat of that reaction, as far as this thin cell and short search let it go", "the search could add or remove atoms at the chemical potentials given, as if from a reservoir, and the interface energy includes what that gained; had the two crystals been their only source, with pure elements left over, the same cells would give 0.60 J/m², or less if those elements reacted in turn"]}, "run_times": ["structure search with the learned potential PET-MAD (93 atoms): 425 s on 16 vCPUs (AMD EPYC).", "r²SCAN relaxation in our DFT code (93 atoms): 70 s on 16 vCPUs (Intel Xeon).", "r²SCAN single point in our DFT code (93 atoms): 546 s on 16 vCPUs (Intel Xeon)."]}